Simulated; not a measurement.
{"formula": "K4MgF5", "space_group": "I4/m", "property": "Bader charges", "method": {"name": "r²SCAN, with Bader's analysis of the density", "program": "our DFT code", "known_error": "In our tests on over 100 crystals, our DFT code's and VASP's mean charges of an element differed by 0.01 e in the median, and by about 0.3 e at most, in perchlorates, where our DFT code's match a calculation with all the electrons."}, "notes": ["A Bader charge is not an oxidation state: in a salt it's usually smaller, and in an alloy it also counts how the atoms share the space.", "Our own script averages the atoms' charges, and gives any maximum of the density on a bond between two like atoms of a non-metal or metalloid to those atoms.", "The remaining notes are on the crystal's structure and ground state.", "Without a U, r²SCAN can turn an insulating oxide or halide with moments into a metal.", "r²SCAN can give a metal moments that are too large, or that the real one lacks, and can choose the wrong order."], "caution": "Some of these results are doubtful; see the notes after them.", "values": {"mean_charges_e": null}, "structure": {"cell": {"a": 9.965, "c": 3.974}, "sites": [["K", "8h", 0.2411, 0.414, 0], ["Mg", "2a", 0, 0, 0], ["F", "2b", 0, 0, 0.5], ["F", "8h", 0.0993, 0.1758, 0]], "relaxed_in": "r²SCAN", "starting_structure": "a calculated one from the Alexandria database"}, "ground_state": {"method": "r²SCAN", "program": "our DFT code", "energy_above_hull_meV_per_atom": 51, "magnetic_order": "ferromagnetic", "kind_of_order_is_decided_in_this_method": false}, "notes_on_the_results": {"notes": ["A run for this analysis departs from the ground state's: a moment differs by 0.44 μB. So one of the two isn't converged, or they are in different states. For that reason its figures, which follow, don't count as the crystal's values.", "Bader charges, in e, as each element's mean: K +0.79, Mg +1.78 and F −0.91.", "The density has maxima away from the nuclei, whose 0.43 electrons per formula unit belong to no atom.", "The atoms' regions have mean volumes, in Å³, of: K 23.2, Mg 4.5 and F 16.5. They leave out 9% of the cell, where the density is under 0.001 electrons per bohr³ or belongs to no atom.", "The remaining notes are on the crystal's structure and ground state.", "The magnetic order is undecided, since no order with opposed spins was tried."]}, "run_times": {"this_property": ["Our DFT code, r²SCAN single point with Bader charges (10 atoms, 648 k-points, spin-polarised): 49 s on 16 vCPUs (Intel Xeon)."]}}